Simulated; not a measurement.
{"formula": "SrCa11", "space_group": "P6/mmm", "property": "relaxed structure and formation energy", "method": {"name": "r²SCAN", "program": "dft", "known_error": "On alloys and other crystals with few anions or none in our tests, it missed measured formation enthalpies by 0.05 eV per atom and volumes by 1.5% on average. Its competing phases and elements may have used any of our builds. Put on one zero, their energies agreed within 0.13 meV per atom in nine of ten, but about one magnetic run in fifty ended in another state."}, "notes": ["A learned potential took the relaxation's first steps, and DFT finished it. No distortion of lower symmetry was looked for, except any that an order of spins or orbitals brings, so the crystal may be unstable against one.", "The hull is built from a list of measured and predicted phases of these elements, in the same method. Most of those were relaxed by a learned potential and then loosely by DFT, which in a few left the potential's cell as it was.", "The states at the Fermi level are averaged over about 0.1 eV.", "A label such as Ca1 counts that element's sites, in the structure's order.", "The formation energy is relative to fcc Sr (ferromagnetic in r²SCAN, unlike the real metal; the moments lower that metal by about 8 meV per Sr atom) and fcc Ca."], "caution": "Some of these results are doubtful; see the notes after them.", "structure": {"cell": {"a": 12.675, "c": 3.846}, "sites": [["Sr", "1a", 0, 0, 0], ["Ca", "2c", "1/3", "2/3", 0], ["Ca", "3f", 0.5, 0, 0], ["Ca", "6m", 0.1755, 0.351, 0.5]], "relaxed_in": "r²SCAN", "before_relaxation": {"source": "a calculated one from the Alexandria database", "space_group": "P6/mmm", "cell": {"a": 12.575, "c": 3.805}, "sites": [["Sr", "1a", 0, 0, 0], ["Ca", "2c", "1/3", "2/3", 0], ["Ca", "3f", 0.5, 0, 0], ["Ca", "6m", 0.176, 0.352, 0.5]]}}, "values": {"formation_energy_eV_per_atom": 0.03, "energy_above_hull_meV_per_atom": 31, "cohesive_energy_eV_per_atom": 2.03, "band_gap_eV": 0.0, "states_at_fermi_level_per_eV_per_atom": 0.92, "unenhanced_sommerfeld_coefficient_mJ_per_K2_per_mol_of_atoms": 2.16, "density_g_per_cm3": 1.64, "volume_Å3_per_atom": 44.59, "magnetic_order": "ferromagnetic", "kind_of_order_is_decided_in_this_method": false, "net_moment_μB_per_formula_unit": 0.63, "dimensions_of_bonding": 3, "is_polar": false, "nearest_neighbours_Å": {"Ca–Ca": 3.66, "Sr–Sr": 3.85}, "neighbours": {"Sr": "2 Sr at 3.85 Å (180° apart) and 12 Ca at 4.31 Å", "Ca1": "11 Ca (3 at 3.66, 2 at 3.85 and 6 at 3.96 Å)", "Ca2": "12 Ca (2 at 3.66, 2 at 3.85 and 8 at 4.05 Å) [cuboctahedron]", "Ca3": "10 Ca (4 at 3.85, 2 at 3.96 and 4 at 4.05 Å) and 2 Sr at 4.31 Å [anticuboctahedron]"}, "lowest_mixture_of_other_formulas": [{"formula": "Ca", "share_of_atoms": 0.875}, {"formula": "Sr2Ca", "space_group": "P-3m1", "share_of_atoms": 0.125, "formation_energy_eV_per_atom": -0.01, "structure_is_from": "our own calculations"}], "energy_above_that_mixture_meV_per_atom": 31}, "notes_on_the_results": {"notes": ["A rougher run with slight opposed spins ended close enough in energy to parallel spins that those may not be the lowest, so the kind of order isn't decided.", "Another structure of this formula, one built by analogy with a form of SrCa₂Pb₉, in space group P4/mmm, lies 25 meV per atom below the crystal. That structure has a formation energy of 0.006 eV per atom and 44.0 Å³ per atom, and is listed with 12 atoms in its primitive cell. On its own mesh of k-points, that structure's gap is zero in r²SCAN.", "The relaxed crystal is itself among the listed phases, one from Alexandria.", "DFT often gives a metal weak moments that the real one lacks, so this one's may not be real."]}, "run_times": {"relaxation_and_ground_state": ["The learned potential PET-MAD, first guess at the structure, which DFT may not use (12 atoms): 12 s on 4 vCPUs (AMD EPYC).", "r²SCAN single point, 4 runs (12 atoms): from 12 s (81 k-points, light settings) to 61 s (90 k-points, spin-polarised, light settings) on 4 vCPUs (Intel Xeon), summing to 2.5 min.", "r²SCAN single point, 5 runs (spin-polarised, light settings): from 24 s (24 atoms, 45 k-points) to 2.8 min (24 atoms, 72 k-points) on 16 vCPUs (Intel Xeon), summing to 5.0 min.", "r²SCAN relaxation, 4 runs (12 atoms): from 16 s (208 k-points, 3 steps) to 92 s (208 k-points, spin-polarised, 3 steps) on 16 vCPUs (Intel Xeon), summing to 3.3 min.", "r²SCAN single point with band energies (12 atoms, 208 k-points, bands at 76 k-points, spin-polarised): 92 s on 16 vCPUs (Intel Xeon).", "Together these used 2.8 vCPU-hours."]}}